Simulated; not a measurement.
{"material": "amorphous SiO₂/largely crystalline HfO₂ with an oxide layer of 50% Cs and 50% Te", "family": "dipole layers between amorphous silica and largely crystalline hafnia", "design": {"dopant": "Te", "codopant": "Cs", "share": 50}, "added_cations_1e14_per_cm2": {"Cs": 3.63, "Te": 3.63}, "method": "Learned potentials made this structure. NEP89 quenched the two films, and PET-MAD relaxed them, and then, with every mass set to 25 u, melted the middle of the stack at 5000 K, held it at 3200 K for 4.5 ps, cooled it to 1400 K in 9 ps and then to 100 K, and relaxed it. r²SCAN at 500 eV (PAW, Γ point, dipole correction) then relaxed it for up to 12 steps, towards 0.12 eV/Å. Atoms tagged 0 stayed where the potentials put them, and those tagged 2 moved as one body. The undoped stacks' and crystalline oxides' values were calculated beforehand in the DFT code, with the same PAW files. A threshold shift is the vacuum step of a blank, which is the same stack with a layer of HfO₂, less this stack's.", "check_against_measurements": "This method missed its check: for six elements, differences between mean shifts were 0.32 V off, where 0.25 was allowed and predicting no change gives 0.44. That supports a large change's direction, and not its size. The other quantities are unchecked. No measured shift was compared for Cs. No measured shift was compared for Te.", "limits": "There is no silicon channel, gate metal or fixed charge, and the layer was put at the interface by hand. The potentials have no explicit long-range electrostatics. PET-MAD's energies favour large dipoles more than r²SCAN's do, so it probably exaggerates differences between layers. The slab's free faces can set its gap. The melt's height is fixed by an assumed volume for each oxide, which the added thickness mostly repeats.", "note": "This is one small glass. Its step scatters from glass to glass by 0.6 to 1.2 V, depending on the layer, so only the mean of many is a prediction. A state's shares are as the DFT code divides it among the atoms, and another division would give other shares.", "zero_of_the_shifts": "The blank only adds HfO₂ to HfO₂, which should shift nothing, yet its vacuum step lies 0.26 ± 0.05 V from that of the stack with no layer, for an unknown cause. So the zero of these shifts is unsure by about that much, and those from the blank were mostly more negative than the measured ones.", "threshold_shift_of_all_cells_V": {"mean": -1.445, "standard_error": 0.093, "cells": 127, "mean_from_the_stack_with_no_layer": -1.183}, "r2SCAN": {"vacuum_step_hafnia_less_silica_eV": 0.711, "slab_gap_eV": 2.4, "highest_filled_state_shares": {"Si": 0.0, "O": 0.7, "Hf": 0.03, "Te": 0.26, "Cs": 0.0}, "lowest_empty_state_shares": {"Si": 0.0, "O": 0.46, "Hf": 0.03, "Te": 0.49, "Cs": 0.02}, "threshold_shift_V": -2.506, "largest_force_left_eV_per_angstrom": 0.585, "dopants": {"Cs": {"effective_coordination_number": 6.66, "oxygen_bond_angstrom": 3.173, "share_of_its_oxygens_on_Si": 0.41, "share_of_its_oxygens_on_Hf": 0.55}, "Te": {"effective_coordination_number": 3.38, "oxygen_bond_angstrom": 1.931, "share_of_its_oxygens_on_Si": 0.17, "share_of_its_oxygens_on_Hf": 0.67}}, "Si_O_Si_bridges": 47, "oxygens_on_one_Si": 3, "O_O_bonds": 0}, "structure_from_the_learned_potentials": {"cell_angstrom": [10.5, 10.5, 30.0], "elements": "Si O O Si O O Si O O O O O O O O O O O Si Si O Si O O O O Si Si O O Si O O Si Si O Si O Si Si O O O O Si Si O O O O O O O Si Si O O O Si Si Si O O Si O O O Si O O O Si O O O O Hf O O O O Hf O O O O Hf O O O O O O Hf O Hf O O Hf O O O O Hf Hf Hf Hf Hf O Hf Hf Hf Hf O Hf Hf Hf O Hf O O O O Hf O Hf O O O O O O O O O O Hf O O Hf O Hf O O O Te O O Cs Cs Te Cs O O O Te O O O O Te Cs", "tags": "001001101000110110010000100110111011001001111000011011011100100101110101111211211112112222121222212212221121211121221122111221112212122211222112111111111111111111", "positions_angstrom": [[9.808, 4.388, 5.941], [6.827, 3.411, 7.735], [9.81, 7.124, 11.908], [0.954, 9.727, 6.388], [6.502, 7.398, 5.392], [4.712, 6.136, 9.711], [3.627, 4.92, 9.356], [2.878, 5.903, 8.297], [8.488, 7.694, 9.72], [0.759, 0.532, 5.403], [5.803, 4.938, 5.944], [9.678, 7.114, 7.396], [0.694, 8.059, 14.154], [6.5, 2.413, 11.969], [9.866, 4.404, 7.556], [3.182, 8.265, 9.433], [9.365, 9.578, 11.522], [4.779, 7.23, 7.23], [6.358, 0.833, 6.376], [8.597, 0.381, 11.002], [8.28, 4.0, 5.547], [10.03, 7.358, 5.833], [0.396, 3.266, 5.448], [7.738, 0.859, 7.275], [6.64, 4.091, 10.258], [0.888, 8.255, 5.707], [6.811, 3.658, 6.138], [9.662, 8.188, 10.736], [2.259, 9.838, 11.192], [4.859, 0.7, 7.093], [10.022, 3.329, 8.724], [3.023, 4.109, 17.359], [8.832, 1.807, 11.669], [3.263, 0.778, 7.527], [5.884, 3.308, 9.042], [1.922, 7.274, 11.837], [3.914, 7.117, 8.573], [10.159, 9.804, 7.41], [5.931, 1.199, 11.058], [6.037, 6.415, 6.588], [4.265, 3.652, 8.554], [0.545, 3.605, 11.95], [5.815, 1.757, 9.525], [2.8, 4.44, 10.664], [0.606, 7.091, 12.944], [0.844, 1.93, 6.253], [7.196, 6.24, 7.746], [6.655, 10.052, 5.395], [10.175, 5.834, 5.266], [2.314, 1.928, 11.3], [8.831, 3.255, 9.712], [2.39, 1.992, 6.816], [0.55, 8.32, 9.888], [3.076, 0.636, 10.737], [7.415, 8.677, 5.79], [7.018, 10.495, 11.007], [0.977, 3.205, 9.355], [3.162, 0.817, 9.128], [9.21, 0.554, 7.922], [8.287, 7.394, 8.165], [1.645, 3.305, 10.861], [6.299, 2.237, 5.532], [8.869, 8.301, 5.145], [2.008, 8.352, 10.613], [10.222, 1.77, 7.453], [8.562, 4.313, 12.212], [4.511, 0.576, 11.484], [7.871, 3.2, 11.204], [7.6, 8.695, 7.432], [9.159, 0.528, 9.476], [2.43, 9.941, 7.056], [10.004, 4.236, 13.022], [9.752, 2.762, 20.927], [8.026, 8.454, 19.315], [6.31, 5.466, 21.187], [6.259, 9.006, 24.843], [6.347, 4.306, 19.46], [1.041, 8.228, 19.065], [2.761, 9.008, 24.845], [0.944, 2.994, 19.101], [9.838, 7.966, 20.965], [9.921, 9.407, 19.452], [4.544, 8.159, 19.166], [4.506, 6.603, 22.841], [1.032, 5.505, 19.163], [2.758, 7.984, 20.924], [4.504, 2.605, 24.417], [9.757, 6.567, 24.802], [1.007, 9.327, 23.032], [2.757, 3.753, 24.855], [7.996, 5.601, 19.199], [6.255, 1.312, 24.788], [6.213, 2.78, 20.892], [2.758, 10.442, 23.312], [1.0, 1.357, 22.832], [6.259, 10.443, 23.315], [4.503, 1.352, 22.832], [9.348, 10.047, 17.557], [9.759, 10.447, 23.318], [9.759, 9.01, 24.85], [9.769, 5.439, 21.126], [4.508, 9.325, 23.026], [8.008, 1.356, 22.836], [4.509, 7.859, 24.422], [1.016, 1.639, 20.669], [7.982, 1.716, 20.721], [1.005, 2.605, 24.422], [2.682, 4.234, 19.395], [6.252, 3.754, 24.845], [1.036, 6.834, 20.702], [8.045, 6.91, 20.741], [9.755, 4.23, 19.39], [8.01, 7.859, 24.422], [6.236, 7.948, 21.054], [6.256, 5.193, 23.321], [2.756, 5.194, 23.328], [4.493, 6.8, 20.737], [4.602, 2.832, 18.902], [1.008, 7.861, 24.427], [9.756, 1.314, 24.793], [4.503, 5.358, 19.346], [2.765, 0.202, 21.174], [4.517, 0.164, 19.307], [9.758, 5.197, 23.328], [8.011, 6.605, 22.84], [2.812, 9.426, 19.453], [9.653, 0.232, 21.018], [6.295, 0.203, 21.202], [8.008, 4.079, 23.035], [8.012, 9.328, 23.03], [2.707, 5.456, 21.18], [2.758, 6.566, 24.798], [7.468, 0.547, 19.047], [2.753, 1.312, 24.783], [1.007, 4.08, 23.04], [6.261, 6.563, 24.793], [6.165, 9.35, 19.608], [1.111, 0.243, 19.215], [4.503, 4.076, 23.03], [8.006, 2.607, 24.422], [9.755, 3.756, 24.854], [4.521, 1.567, 20.707], [2.814, 2.728, 20.8], [1.004, 6.608, 22.844], [5.917, 1.47, 16.897], [8.451, 3.732, 15.802], [3.146, 9.542, 17.25], [8.042, 3.063, 19.128], [8.773, 7.466, 16.191], [1.996, 6.685, 16.384], [7.651, 0.513, 17.147], [1.108, 1.479, 16.444], [4.764, 7.79, 15.563], [0.33, 5.554, 13.497], [7.787, 5.188, 14.939], [4.643, 9.521, 16.102], [9.834, 3.334, 14.391], [9.634, 4.378, 17.124], [6.407, 9.426, 17.261], [6.111, 4.284, 17.304], [4.677, 3.103, 16.953], [5.704, 5.732, 12.849]]}, "structure_after_r2SCAN": {"cell_angstrom": [10.5, 10.5, 30.0], "elements": "Si O O Si O O Si O O O O O O O O O O O Si Si O Si O O O O Si Si O O Si O O Si Si O Si O Si Si O O O O Si Si O O O O O O O Si Si O O O Si Si Si O O Si O O O Si O O O Si O O O O Hf O O O O Hf O O O O Hf O O O O O O Hf O Hf O O Hf O O O O Hf Hf Hf Hf Hf O Hf Hf Hf Hf O Hf Hf Hf O Hf O O O O Hf O Hf O O O O O O O O O O Hf O O Hf O Hf O O O Te O O Cs Cs Te Cs O O O Te O O O O Te Cs", "tags": "001001101000110110010000100110111011001001111000011011011100100101110101111211211112112222121222212212221121211121221122111221112212122211222112111111111111111111", "positions_angstrom": [[9.808, 4.388, 5.941], [6.827, 3.411, 7.735], [9.94, 7.034, 11.788], [0.954, 9.727, 6.388], [6.502, 7.398, 5.392], [4.71, 6.156, 9.709], [3.63, 4.924, 9.368], [2.878, 5.903, 8.297], [8.497, 7.672, 9.721], [0.759, 0.532, 5.403], [5.803, 4.938, 5.944], [9.678, 7.114, 7.396], [0.871, 8.139, 13.866], [6.523, 2.398, 11.934], [9.866, 4.404, 7.556], [3.198, 8.342, 9.311], [9.293, 9.498, 11.555], [4.779, 7.23, 7.23], [6.358, 0.833, 6.376], [8.574, 0.322, 11.002], [8.28, 4.0, 5.547], [10.03, 7.358, 5.833], [0.396, 3.266, 5.448], [7.738, 0.859, 7.275], [6.662, 4.078, 10.236], [0.888, 8.255, 5.707], [6.811, 3.658, 6.138], [9.709, 8.177, 10.706], [2.274, 9.87, 11.144], [4.859, 0.7, 7.093], [10.043, 3.322, 8.716], [3.965, 4.584, 16.798], [8.824, 1.752, 11.635], [3.263, 0.778, 7.527], [5.886, 3.302, 9.042], [2.05, 7.249, 11.599], [3.914, 7.117, 8.573], [10.159, 9.804, 7.41], [5.93, 1.202, 11.037], [6.037, 6.415, 6.588], [4.265, 3.652, 8.554], [0.398, 3.67, 11.756], [5.83, 1.744, 9.498], [2.797, 4.435, 10.65], [0.816, 7.056, 12.766], [0.844, 1.93, 6.253], [7.196, 6.24, 7.746], [6.655, 10.052, 5.395], [10.175, 5.834, 5.266], [2.265, 1.964, 11.299], [8.826, 3.158, 9.65], [2.39, 1.992, 6.816], [0.552, 8.427, 9.818], [3.056, 0.698, 10.73], [7.415, 8.677, 5.79], [6.981, 10.461, 11.008], [1.018, 3.19, 9.279], [3.163, 0.857, 9.119], [9.21, 0.554, 7.922], [8.287, 7.394, 8.165], [1.602, 3.342, 10.83], [6.299, 2.237, 5.532], [8.869, 8.301, 5.145], [2.041, 8.418, 10.495], [10.222, 1.77, 7.453], [8.585, 4.301, 12.126], [4.491, 0.644, 11.473], [7.896, 3.166, 11.186], [7.6, 8.695, 7.432], [9.135, 0.412, 9.469], [2.43, 9.941, 7.056], [10.029, 4.363, 13.023], [10.691, 3.301, 20.386], [8.932, 9.007, 18.75], [7.241, 6.026, 20.616], [7.196, 9.561, 24.266], [7.281, 4.854, 18.937], [1.974, 8.764, 18.486], [3.697, 9.564, 24.268], [1.881, 3.53, 18.55], [10.769, 8.532, 20.372], [10.848, 9.941, 18.853], [5.465, 8.704, 18.606], [5.442, 7.158, 22.263], [1.969, 6.045, 18.603], [3.684, 8.546, 20.364], [5.44, 3.161, 23.84], [10.694, 7.122, 24.224], [1.944, 9.883, 22.454], [3.694, 4.309, 24.277], [8.928, 6.158, 18.645], [7.191, 1.868, 24.21], [7.153, 3.33, 20.342], [3.694, 10.998, 22.734], [1.936, 1.913, 22.255], [7.196, 10.999, 22.738], [5.44, 1.908, 22.254], [10.237, 10.491, 16.917], [10.695, 11.003, 22.74], [10.696, 9.566, 24.272], [10.709, 6.012, 20.569], [5.445, 9.881, 22.448], [8.944, 1.912, 22.258], [5.446, 8.415, 23.844], [1.956, 2.166, 20.097], [8.92, 2.246, 20.146], [1.941, 3.161, 23.844], [3.61, 4.782, 18.828], [7.189, 4.309, 24.267], [1.968, 7.395, 20.138], [8.969, 7.478, 20.177], [10.713, 4.769, 18.896], [8.947, 8.415, 23.845], [7.156, 8.508, 20.493], [7.192, 5.749, 22.743], [3.693, 5.75, 22.75], [5.419, 7.35, 20.165], [5.643, 3.374, 18.286], [1.945, 8.417, 23.849], [10.692, 1.87, 24.215], [5.442, 5.892, 18.777], [3.687, 0.763, 20.588], [5.43, 0.719, 18.719], [10.694, 5.752, 22.751], [8.947, 7.161, 22.262], [3.734, 9.965, 18.887], [10.58, 0.776, 20.407], [7.239, 0.761, 20.608], [8.945, 4.635, 22.457], [8.948, 9.884, 22.452], [3.645, 6.011, 20.594], [3.694, 7.122, 24.221], [8.4, 1.1, 18.408], [3.69, 1.867, 24.205], [1.943, 4.636, 22.462], [7.197, 7.119, 24.215], [7.077, 9.901, 19.037], [2.028, 0.781, 18.624], [5.439, 4.632, 22.452], [8.942, 3.163, 23.844], [10.691, 4.312, 24.277], [5.468, 2.114, 20.133], [3.778, 3.273, 20.189], [1.94, 7.164, 22.267], [6.846, 2.007, 16.244], [9.22, 4.01, 15.728], [4.043, 10.035, 16.661], [8.983, 3.622, 18.585], [9.206, 7.744, 15.814], [2.775, 7.202, 15.858], [8.568, 0.958, 16.52], [2.053, 1.973, 15.879], [5.684, 8.313, 14.99], [0.724, 5.522, 13.283], [8.844, 5.209, 14.33], [5.535, 10.038, 15.542], [10.236, 3.228, 14.23], [10.578, 4.882, 16.675], [7.239, 9.933, 16.704], [7.103, 4.873, 16.724], [5.649, 3.66, 16.358], [6.47, 6.514, 12.629]]}, "run_times": ["melt and quench of 2 cells with the learned potential PET-MAD, 64 runs (162 atoms): 2,031 to 5,428 s each on 4 vCPUs (AMD EPYC, Intel Xeon).", "r²SCAN relaxation, 127 runs (162 atoms): 138 to 1,164 s each on 16 vCPUs (AMD EPYC, Intel Xeon).", "HSE06 single point, 4 runs (162 atoms): 661 to 1,314 s each on 16 vCPUs (AMD EPYC, Intel Xeon)."]}